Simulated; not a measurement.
{"formula": "BaAgSb", "space_group": "I4_1md", "property": "relaxed structure and formation energy", "method": {"name": "r²SCAN+rVV10", "program": "dft"}, "notes": ["A learned potential took the relaxation's first steps, and DFT finished it. No distortion of lower symmetry was looked for, except any that an order of spins or orbitals brings, so the crystal may be unstable against one.", "The values with spin–orbit coupling rest on a further run, with no atom moved. All the others leave it out.", "The hull is built from a list of measured and predicted phases of these elements, in the same method. Most of those were relaxed by a learned potential and then loosely by DFT, which in a few left the potential's cell as it was.", "In our tests the cohesive energies of 22 transition metals missed by 0.4 eV per atom on average, and a compound carries its elements' errors in proportion.", "The formation energy is relative to bcc Ba, fcc Ag and rhombohedral Sb."], "caution": "Some of these results are doubtful; see the notes after them.", "values": {"formation_energy_eV_per_atom": -0.877, "energy_above_hull_meV_per_atom": 48, "cohesive_energy_eV_per_atom": 3.61, "band_gap_eV": 0.37, "gap_is_direct": false, "least_direct_gap_eV": 0.52, "density_g_per_cm3": 6.45, "volume_Å3_per_atom": 31.48, "magnetic_order": "none", "formation_energy_with_spin_orbit_eV_per_atom": -0.878, "band_gap_with_spin_orbit_eV": 0.36, "least_direct_gap_with_spin_orbit_eV": 0.5, "dimensions_of_bonding": 3, "is_polar": true, "nearest_neighbours_Å": {"Ag–Sb": 2.76, "Ba–Sb": 3.64}, "neighbours": {"Ba": "6 Sb (4 at 3.64 and 2 at 3.67 Å) and 6 Ag (4 at 3.64 and 2 at 3.65 Å)", "Ag": "3 Sb (2 at 2.76 and 1 at 2.77 Å) and 6 Ba (4 at 3.64 and 2 at 3.65 Å)", "Sb": "3 Ag (2 at 2.76 and 1 at 2.77 Å) and 6 Ba (4 at 3.64 and 2 at 3.67 Å)"}, "lowest_mixture_of_other_formulas": [{"formula": "Ba5Sb4", "space_group": "Cmce", "share_of_atoms": 0.5, "formation_energy_eV_per_atom": -1.316, "structure_is_from": "the Materials Project"}, {"formula": "BaAg2Sb2", "space_group": "C2/m", "share_of_atoms": 0.278, "formation_energy_eV_per_atom": -0.583, "structure_is_from": "our own calculations"}, {"formula": "Ag", "share_of_atoms": 0.222}], "energy_above_that_mixture_meV_per_atom": -57}, "measured": ["Measured on BaAgSb (P63/mmc): volume 30.99 Å³/atom (diffraction)."], "structure": {"cell": {"a": 4.76, "c": 16.672}, "sites": [["Ba", "4a", 0, 0, 0], ["Ag", "4a", 0, 0, 0.4163], ["Sb", "4a", 0, 0, 0.5827]], "relaxed_in": "r²SCAN+rVV10", "before_relaxation": {"source": "a calculated one from the Alexandria database", "space_group": "I4_1md", "cell": {"a": 4.83, "c": 16.861}, "sites": [["Ba", "4a", 0, 0, 0], ["Ag", "4a", 0, 0, 0.4159], ["Sb", "4a", 0, 0, 0.5826]]}}, "notes_on_the_results": {"notes": ["With a gap as narrow as this crystal's, r²SCAN+rVV10 can put the wrong valley lowest, as it does in Ge.", "The crystal lies 48 meV per atom above another structure of this formula, one from the Materials Project in space group P6_3/mmc. That structure has a formation energy of −0.925 eV per atom and 31.1 Å³ per atom, and is listed with 6 atoms in its primitive cell. On its own mesh of k-points, that structure's gap is 0.2 eV in r²SCAN+rVV10 (a full calculation, which looks between those k-points, may find it up to 1 eV narrower, or closed).", "No moments survive from a start with parallel spins.", "The band gap is indirect, from a point near k = (0.38, 0, 1) to Γ. The least direct gap lies at a point near k = (0.43, 0, 1). Here k is in the reciprocal axes of the conventional cell.", "In r²SCAN+rVV10, a gap as narrow as this crystal's is often half the real one, or less."], "on_the_method": {"known_error": "On compounds with a large volume per atom in our tests, it missed measured formation enthalpies by 0.06 eV per atom and volumes by 1.7% on average. Its competing phases and elements may have used any of our builds. Put on one zero, their energies agreed within 0.13 meV per atom in nine of ten, but about one magnetic run in fifty ended in another state."}}, "run_times": {"relaxation_and_ground_state": ["The learned potential PET-MAD, first guess at the structure, which DFT may not use (6 atoms): 14 s on 4 vCPUs (AMD EPYC).", "r²SCAN+rVV10 single point, 6 runs (6 atoms): from 6 s (64 k-points, light settings) to 13 s (256 k-points) on 4 vCPUs (AMD EPYC), summing to 52 s.", "r²SCAN+rVV10 relaxation (6 atoms, 100 k-points, 5 steps): 13 s on 4 vCPUs (AMD EPYC).", "r²SCAN+rVV10 single point with band energies, 3 runs (6 atoms, 147 k-points): from 11 s (bands at 25 k-points) to 19 s (bands at 66 k-points) on 4 vCPUs (AMD EPYC), summing to 44 s.", "r²SCAN+rVV10+SOC single point with band energies (6 atoms, 64 k-points, bands at 9 k-points): 16 s on 4 vCPUs (AMD EPYC).", "Together these used 9.3 vCPU-minutes."]}}